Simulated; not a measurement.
{"formula": "Sr2EuCu2GaO7", "space_group": "Ima2", "property": "magnetic ground state among collinear orders", "method": {"name": "r²SCAN+U (U = 3 eV on Cu)", "program": "dft", "known_error": "It can choose the wrong order, or give one to a crystal that really has none, and on three antiferromagnets of divalent Cu in our tests, r²SCAN with a U made the strongest coupling 1.3 to 1.9 times the measured one. Its competing phases and elements may have used any of our builds. Put on one zero, their energies agreed within 0.13 meV per atom in nine of ten, but about one magnetic run in fifty ended in another state."}, "notes": ["The moments are spins alone, and a site's is that within a sphere whose radius is about 0.4 of its atom's shortest bond.", "A label such as O2 counts that element's sites, in the structure's order.", "r²SCAN puts Eu's filled 4f levels too high, which narrows the gap of a compound of divalent Eu or closes it, and its volume can be 5% too small. It also binds trivalent Eu too weakly, by about 0.6 eV for each Eu atom beyond its usual error, in our test against measurement.", "Beside the open 4f shell of trivalent Ce, Eu or Yb, the gap in r²SCAN+U usually opens at the 4f levels, and was 4 to 8 times too narrow in our tests on five oxides."], "caution": "Some of these results are doubtful; see the notes after them.", "values": {"magnetic_order": "ferrimagnetic", "kind_of_order_is_decided_in_this_method": false, "net_moment_μB_per_formula_unit": 6.0, "magnetisation_T": 0.41, "site_moments_μB": {"Eu": 6.03, "Cu": [0.59, -0.59], "O2": -0.05, "O3": -0.05}, "list_of_orders": [{"order": "the ground state's order (spins opposed in all of the Cu–Cu pairs at 3.50 Å, all at 3.87 Å, none of the Eu–Eu pairs at 3.87 Å and half of the Cu–Eu pairs at 3.22 Å)", "energy_meV_per_magnetic_atom": -110}, {"order": "spins opposed in all of the Cu–Cu pairs at 3.50 Å, all at 3.87 Å, all of the Eu–Eu pairs at 3.87 Å and half of the Cu–Eu pairs at 3.22 Å", "energy_meV_per_magnetic_atom": -109}, {"order": "spins opposed in none of the Cu–Cu pairs at 3.50 Å, all at 3.87 Å, none of the Eu–Eu pairs at 3.87 Å and half of the Cu–Eu pairs at 3.22 Å", "energy_meV_per_magnetic_atom": -108}, {"order": "Cu opposed to Eu (spins opposed in none of the Cu–Cu pairs at 3.50 Å, none at 3.87 Å, none of the Eu–Eu pairs at 3.87 Å and all of the Cu–Eu pairs at 3.22 Å)", "energy_meV_per_magnetic_atom": -9.2}, {"order": "parallel spins", "energy_meV_per_magnetic_atom": 0}]}, "structure": {"cell": {"a": 22.903, "b": 5.513, "c": 5.41}, "sites": [["Sr", "8c", 0.1514, 0.0163, 0], ["Eu", "4a", 0, 0, 0.0032], ["Cu", "8c", 0.0746, 0.5009, 0.0035], ["Ga", "4b", 0.25, 0.5702, 0.9628], ["O", "4b", 0.25, 0.6216, 0.6159], ["O", "8c", 0.064, 0.2483, 0.2522], ["O", "8c", 0.0668, 0.7504, 0.7541], ["O", "8c", 0.1767, 0.0453, 0.5272]], "relaxed_in": "r²SCAN+U (U = 3 eV on Cu)", "starting_structure": "a calculated one from the Materials Project"}, "ground_state": {"method": "r²SCAN+U", "program": "dft", "energy_above_hull_meV_per_atom": 0}, "notes_on_the_results": {"notes": ["By their coarse meshes of k-points, the list's energies can be several meV off.", "Its Eu has a moment of about 6 μB, which marks it as trivalent, or nearly so. The real trivalent ion has no moment in its ground state, since its orbital moment, which is left out here, cancels its spin. r²SCAN+U also puts its one empty majority-spin 4f level at or just above the Fermi level, which closes any real gap or makes it far too narrow.", "The magnetic order is undecided, since the lowest states are too close to rank with confidence. One of them has opposed spins and no net moment, and the values are for another. Cu spins are opposed in all of the Cu–Cu pairs at 3.42 Å and in all at 3.86 Å. The pairs of Cu spins that O bridges at over 140° are Cu–O–Cu at 3.86 Å (166 to 169°), all opposed.", "This is the lowest state found from 20 collinear starts. The list's distances and energies, per Eu or Cu atom, are from rougher runs with fewer k-points, on the structure relaxed from parallel spins. With the two compared states relaxed and with the full k-points, this state lies 114 meV per Eu or Cu atom below parallel spins. The list leaves out further states, from −107 up. In the list, the states at −9.2 and 0 are metals.", "The electrons with a U may settle in several states, and this is the lowest that a search found in this cell."]}}